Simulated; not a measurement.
{"step": "CH2NH* → CH2* + NH*", "face": "Mo₅Si₃(110)", "about": "Part of a network of reactions for the thermal atomic layer deposition of Mo5Si3 on itself. The slab was cut from the crystal at rev-vdW-DF2's lattice (a = 9.661, c = 4.905 Å), and is 6.8 Å thick, with its lowest 39% of atoms held and Si outermost. In rev-vdW-DF2 it had the lowest surface energy of 18 endings of 3 low-index faces that aren't polar, each in its smallest cell, at chemical potentials midway between those of the film's equilibria with its two neighbouring solids. In rev-vdW-DF2's tests of this slab with Cl, CO and an adatom, a finer k-mesh than the energies' moved an energy of adsorption by up to 0.01 eV (0.7%), a wider cell (where the site was the same) by 0.010 eV (0.5%), and more held layers by 0.11 eV (5.8%), where the percentages are of those energies' mean size.", "method": "Plane-wave PAW DFT in our DFT code. rev-vdW-DF2 made the structures and vibrations, from starts that learned potentials proposed, and r²SCAN+rVV10, optB88-vdW and RPBE are single points on those structures. optB88-vdW is close kin to rev-vdW-DF2, so their agreement shows little, and RPBE has no dispersion, so it binds large fragments too weakly. A star marks what is adsorbed. Each fragment is alone in its cell on a clean face, where a film that grows is crowded and rough. Energies are electronic, with no zero-point energy unless they say so. The slab is Mo30Si24, with its lowest 21 atoms held, in a cell of 1.01 nm² by 22.5 Å, with a dipole correction. Its k-mesh is 2×2 shifted for structures and 3×3 for energies, which are extrapolated from a Gaussian smearing of 0.2 eV. Each energy had a search for lower electronic states. rev-vdW-DF2's also tested for a magnet, and the other methods have spin only where it found one. Wavenumbers are with the slab held still, so by the reduced mass the stretch of a bond to one of its atoms is too low, by up to about half where that atom is much the lighter. Reactants and products are each at their lowest found, and apart, from runs that aren't among those timed here. Free molecules and solids were relaxed in rev-vdW-DF2 too, in cells and meshes of their own, and each method has one cutoff for them and the slab. Atoms count as bonded within 1.22 times the sum of their covalent radii plus 0.1 Å, and hollows of different stacking aren't told apart.", "search": "The learned potential PET-MAD began 18 scans and 40 guesses with the bonds half made, and refined the lowest, which it also tried at 24 other places. Another learned potential climbed from 32 copies of the lowest tops. DFT tried 4 of the lowest paths, and a lower one may exist. Moves between sites and conformers are taken to be faster than the step. One calculator jumped between all these structures, which is the likely cause of any warning on its trajectory's energy.", "known_errors": ["Against 15 barriers of small molecules on Ru, Rh, Ir and NiAl, derived from measurements (three are those of functionals that match molecular beams, one of them RPBE), the mean absolute error was 0.41 eV (46% of the mean size) in rev-vdW-DF2, 0.50 (55%) in r²SCAN+rVV10, 0.35 (39%) in optB88-vdW and 0.16 (18%) in RPBE. On average rev-vdW-DF2 put the 7 from the gas 0.56 eV (77%) too low, the 5 splittings on the surface 0.29 eV (31%) too low and the 3 recombinations 0.28 eV (22%) too high. In rev-vdW-DF2, 29 differences between them of over 0.2 eV (0.87 on average) were 58% off, and 86% had the right sign. So rev-vdW-DF2 missed our pass mark (0.2 eV and 25%, with differences under 50% off and 85% right in sign). RPBE met it. Trends between faces are barely tested. No measured case had a halogen, a precursor or a large ligand, or was on Mo or a silicide.", "A random 162 steps were searched again on PET-MAD alone, about three times as hard and from another seed. In rev-vdW-DF2 its top was over 0.1 eV lower (about 14% of a typical barrier) in 24, and that much higher in 11. Only 10 of the lower ones were converged saddles that lead to the products, and those were at most 0.5 eV lower.", "As a test of the program alone, VASP made r²SCAN+rVV10 single points on the same structures for 1099 steps of smaller fragments without spin. Its barriers differed from our DFT code's by a mean 0.004 eV (0.6% of their mean size), and by at most 0.03."], "outcome": "The top is a saddle that was converged on DFT's forces, with a negative curvature along its mode. DFT relaxations from its two sides gave the structures before and after it. Those could stop at 0.05 eV/Å, so either may be a shelf and no true minimum.", "top_above_the_reactants_eV": {"rev-vdW-DF2": 1.68, "r²SCAN+rVV10": 1.76, "optB88-vdW": 1.7, "RPBE": 1.71, "range": "0.08 eV, 5% of their mean size (0.08 eV without RPBE)"}, "top_above_the_free_molecule_eV": {"rev-vdW-DF2": -0.59, "r²SCAN+rVV10": -0.68, "optB88-vdW": -0.53, "RPBE": 0.32, "range": "1.00 eV, 189% of their mean size (0.15 eV without RPBE)", "signs": "differ, but only by RPBE's"}, "reaction_energy_eV": {"rev-vdW-DF2": -0.43, "r²SCAN+rVV10": -0.55, "optB88-vdW": -0.45, "RPBE": -0.55, "range": "0.12 eV, 24% of their mean size (0.12 eV without RPBE)", "signs": "agree"}, "rates": {"about": "By transition-state theory, at kT/h over the highest in free energy of the top and the two sides, with no tunnelling, diffusion or count of equivalent paths. Where two fragments meet, a constant is per site, and is to be multiplied by both coverages. The adsorbate's atoms vibrate harmonically on a rigid slab, with imaginary modes and those under 50 cm⁻¹ raised to that, which understates the entropy of what is loosely bound.", "°C": [200, 300, 400], "forward": {"rev-vdW-DF2_zero_point_change_to_the_top_eV": -0.09, "rev-vdW-DF2_prefactor_over_the_top_at_300_°C_per_s": "1.6e+13", "log10_rate_constant_per_s": {"rev-vdW-DF2": [-3.8, -0.8, 1.4], "r²SCAN+rVV10": [-4.6, -1.4, 0.8], "optB88-vdW": [-4.0, -0.9, 1.3], "RPBE": [-4.1, -1.0, 1.2], "range": [0.8, 0.6, 0.6], "range_without_RPBE": [0.8, 0.6, 0.6]}}, "backward": {"rev-vdW-DF2_zero_point_change_to_the_top_eV": -0.01, "rev-vdW-DF2_prefactor_over_the_top_at_300_°C_per_s": "7.8e+12", "log10_rate_constant_per_s": {"rev-vdW-DF2": [-9.6, -5.6, -2.8], "r²SCAN+rVV10": [-11.6, -7.3, -4.3], "optB88-vdW": [-9.9, -5.9, -3.1], "RPBE": [-11.1, -6.9, -3.9], "range": [2.0, 1.7, 1.5], "range_without_RPBE": [2.0, 1.7, 1.5]}}, "from_the_gas": {"about": "Of an ideal gas that is trapped at every collision, and then either leaves or takes this step, on 15 sites a nm².", "collisions_per_site_and_s_at_10_Pa": [15000.0, 14000.0, 13000.0], "log10_chance_per_collision": {"rev-vdW-DF2": [0.0, -0.2, -0.6], "r²SCAN+rVV10": [0.0, 0.0, -0.2], "optB88-vdW": [-0.1, -0.4, -0.9], "RPBE": [-8.4, -7.7, -7.2], "range": [8.4, 7.7, 7.0], "range_without_RPBE": [0.1, 0.4, 0.7]}}}, "in_rev-vdW-DF2": {"apart": {"CH2NH*": "C to 1 Si; N to 2 Mo", "CH2*": "C to 2 Si", "NH*": "N to 2 Mo and 1 Si"}, "along_the_path": {"before": {"eV_against_the_top_on_the_structures_mesh": -0.58, "parting_C1–N4_Å": 1.5, "bonded": "C to 1 Si; N to 1 Mo and 1 Si"}, "top": {"eV_against_the_top_on_the_structures_mesh": 0.0, "parting_C1–N4_Å": 1.87, "bonded": "C to 1 Mo and 1 Si; N to 2 Mo and 1 Si"}, "after": {"eV_against_the_top_on_the_structures_mesh": -1.27, "parting_C1–N4_Å": 2.73, "bonded": "C to 1 Mo and 1 Si; N to 2 Mo and 1 Si"}}, "at_the_top": {"bonds_to_the_slab_Å": {"C1–Si(s)": [1.93], "C1–Mo(s)": [2.52], "N4–Si(s)": [1.86], "N4–Mo(s)": [2.27, 2.28]}, "own_bonds_Å": {"C1–H2": 1.1, "C1–H3": 1.09, "C1–N4": 1.87, "N4–H5": 1.03}, "bader_charge_e": -1.49, "bader_charges_e": {"C1": -0.62, "H2": 0.06, "H3": 0.06, "N4": -1.38, "H5": 0.39}, "work_function_eV": {"clean": 4.92, "with_it": 4.37}, "d_band_centre_of_the_bonded_atoms_when_clean_eV": -0.32, "largest_move_of_a_slab_atom_Å": 0.15, "wavenumbers_cm-1": "525i 219 264 367 453 518 662 776 942 979 1074 1312 2949 3060 3355", "structure_Å": "C1 0.00 0.00 1.14; H2 -0.63 0.79 1.56; H3 0.66 -0.45 1.89; N4 1.13 1.26 0.33; H5 1.46 1.65 1.22; Mo(s) 1.18 -0.57 -1.01; Si(s) -1.14 -1.14 0.08; Si(s) 0.15 2.28 -0.88; Mo(s) 2.98 1.49 -0.98"}}, "notes": ["No barrier was sought between the gas and its adsorbed state."], "run_times": ["a search for a fragment's poses with the learned potential PET-MAD (59 atoms): 126 s on 16 vCPUs (AMD EPYC).", "a search for a step's saddles with the learned potential PET-MAD (59 atoms): 1,066 s on 16 vCPUs (Intel Xeon).", "rev-vdW-DF2 search for a saddle and its ends in our DFT code, with the learned potential PET-MAD choosing the steps, 2 runs (59 atoms): 374 to 536 s each on 16 vCPUs (AMD EPYC, Intel Xeon).", "rev-vdW-DF2 relaxation of a slab in our DFT code (54 atoms): 20 s on 16 vCPUs (AMD EPYC).", "rev-vdW-DF2 single point on a slab in our DFT code, with a search for lower electronic states, 3 runs (54 to 59 atoms): 14 to 196 s each on 16 vCPUs (AMD EPYC, Intel Xeon).", "r²SCAN+rVV10 single point on a slab in our DFT code, with a search for lower electronic states, 2 runs (54 to 59 atoms): 62 to 105 s each on 16 vCPUs (AMD EPYC, Intel Xeon).", "optB88-vdW single point on a slab in our DFT code, with a search for lower electronic states, 2 runs (54 to 59 atoms): 19 to 82 s each on 16 vCPUs (AMD EPYC, Intel Xeon).", "RPBE single point on a slab in our DFT code, with a search for lower electronic states, 2 runs (54 to 59 atoms): 16 to 58 s each on 16 vCPUs (AMD EPYC, Intel Xeon).", "searches for saddles and their ends with a learned potential, and not DFT (59 atoms): 24 s on one shared H100.", "rev-vdW-DF2 force constants of an adsorbate by finite differences in our DFT code (59 atoms): 222 s on 16 vCPUs (AMD EPYC)."]}